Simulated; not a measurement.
{"material": "amorphous B₃₂Ge₂₃Zr₂₃Si₂₂ oxide", "nominal_atomic_percent": {"B": 11.27, "Ge": 8.1, "O": 64.79, "Si": 7.75, "Zr": 8.1}, "how_its_cells_were_made": "The learned potential PET-MAD-S 1.6 cooled 6 melts of about 99 atoms (starting temperature 3400 to 4400 K) at 94 to 120 K/ps, with its pressure corrected to DFT's, to 45% of their starting temperature, and then to 300 K in a few ps. VASP, in r²SCAN+rVV10 without spin, then relaxed each glass's atoms and volume at 0 K. Springs kept the hot anions from pairing. So fast a quench leaves more disorder than a real glass has, and the composition may really crystallise or unmix.", "cell": "Number 2 of 6. One cell's values scatter about the glass's.", "atoms_in_the_cell": {"B": 10, "Ge": 8, "O": 63, "Si": 8, "Zr": 8}, "structure": {"method": "A learned potential's quench, last relaxed in r²SCAN+rVV10 by our DFT code.", "cubic_cell_side_angstrom": 10.915, "positions_angstrom": {"B": [[6.82, 3.64, 1.0], [2.36, 7.41, 4.85], [8.56, 2.75, 10.06], [7.39, 9.51, 6.06], [6.1, 5.36, 6.98], [6.08, 8.03, 9.98], [7.75, 8.53, 2.1], [8.93, 10.19, 0.69], [0.82, 3.17, 8.27], [10.0, 1.63, 0.92]], "Ge": [[5.64, 1.99, 3.11], [10.86, 1.46, 5.96], [2.34, 7.67, 8.77], [3.65, 10.4, 3.04], [0.88, 5.16, 9.97], [3.62, 7.96, 0.68], [7.01, 6.44, 0.74], [5.07, 10.57, 8.98]], "O": [[1.04, 0.11, 5.77], [2.82, 3.09, 1.91], [3.53, 7.77, 7.5], [9.25, 7.3, 5.37], [2.87, 6.54, 1.27], [7.54, 5.62, 3.69], [4.12, 10.63, 7.47], [4.33, 0.05, 10.48], [1.65, 4.68, 3.99], [5.81, 8.96, 9.05], [6.32, 0.82, 8.76], [0.75, 8.28, 8.43], [7.71, 8.58, 7.02], [2.12, 3.15, 8.66], [6.29, 10.29, 6.27], [2.08, 1.72, 10.91], [8.84, 8.27, 2.89], [0.27, 2.19, 7.48], [10.78, 9.2, 4.28], [9.56, 9.53, 10.6], [6.68, 7.65, 2.05], [7.79, 9.61, 1.26], [5.69, 7.98, 5.12], [7.84, 3.61, 1.99], [3.95, 9.01, 2.05], [1.15, 4.28, 0.52], [5.72, 2.73, 1.52], [9.17, 0.97, 5.83], [7.05, 1.36, 4.03], [10.89, 6.54, 10.49], [6.9, 2.2, 6.46], [4.65, 3.09, 9.8], [7.22, 6.01, 6.49], [0.04, 4.2, 8.78], [5.08, 5.2, 6.09], [8.62, 3.37, 4.92], [6.2, 4.92, 0.64], [2.36, 4.7, 6.55], [0.14, 2.05, 1.7], [7.3, 2.99, 10.66], [3.35, 6.82, 4.17], [4.28, 10.54, 4.68], [9.33, 0.48, 1.2], [1.3, 6.84, 5.45], [2.37, 5.89, 9.2], [7.33, 7.43, 10.16], [10.69, 4.76, 5.75], [5.91, 4.83, 8.22], [2.76, 8.6, 10.22], [4.86, 4.94, 3.09], [4.58, 0.75, 2.25], [9.67, 2.42, 10.77], [9.98, 4.62, 3.14], [8.64, 5.97, 1.25], [5.16, 7.45, 10.85], [0.15, 2.48, 4.56], [8.17, 9.64, 4.94], [4.54, 2.56, 7.29], [2.41, 8.83, 5.08], [4.66, 2.39, 4.47], [8.47, 2.82, 8.72], [9.24, 6.79, 8.04], [1.92, 10.58, 3.24]], "Si": [[8.51, 4.98, 2.55], [1.45, 2.76, 1.04], [7.99, 1.95, 5.29], [10.14, 3.83, 4.54], [1.24, 9.95, 4.59], [1.31, 5.21, 5.47], [9.28, 8.59, 4.39], [8.4, 7.12, 6.74]], "Zr": [[6.44, 2.78, 8.63], [3.01, 5.08, 2.63], [5.76, 6.13, 4.37], [4.04, 1.87, 0.29], [5.14, 1.18, 6.03], [10.01, 7.92, 9.47], [3.64, 4.2, 7.96], [4.41, 9.0, 6.14]]}}, "density": {"method": "The volume that VASP's r²SCAN+rVV10 gave after the learned potential's quench.", "known_error": "It was 4% from the measured density (root mean square) in 45 oxide glasses and dense films.", "g_per_cm3": 3.39}, "thermal_conductivity": {"method": "Calculated by the harmonic theory of Allen and Feldman, in r²SCAN+rVV10 without spin, by our plane-wave PAW DFT code. That relaxed the cell's atoms again at its volume, to 0.003 eV/Å, and found its force constants by perturbation theory, at 500 eV and Γ. They were interpolated to 4×4×4 wavevectors, with the long-ranged forces of the Born charges. A mode's diffusivity sums its couplings to the others by the heat flux, and we gave that sum's delta function a Gaussian's standard deviation of 1.4 meV, which is four spacings of the lower half of the modes. The modes have Bose–Einstein statistics, and the structure is frozen at every temperature. Anharmonicity, the long free paths of sound waves, any electrons' heat and a film's interfaces are left out.", "known_error": "It usually reads low, and it failed its check on films. For about 55 bulk oxide glasses at room temperature, it gave a median 0.8 of the measured value, and 0.65 to 1.1 for eight in ten. About a quarter of those were measured as diffusivities, which we multiplied by our own heat capacities. For 19 oxide and nitride films the median was 0.8 too, but that range was 0.5 to 1.6, and it predicted the changes between one laboratory's films no better than assuming none. In–Zn and In–Ga–Zn oxides read 0.45 to 0.75, and no oxide of Hf or Zr could be checked. Other temperatures are nearly unchecked, and the cold values can be much lower still, as Si₃N₄'s was at 100 K.", "at_300_k_w_per_m_k": 0.642, "along_x_y_and_z_at_300_k_w_per_m_k": [0.656, 0.688, 0.581], "by_temperature_w_per_m_k": {"100 K": 0.373, "150 K": 0.483, "200 K": 0.554, "250 K": 0.604, "300 K": 0.642, "400 K": 0.694, "500 K": 0.727, "600 K": 0.749}}, "dielectric_response": {"method": "Perturbation theory in r²SCAN+rVV10 by our DFT code, on a shifted 2×2×2 mesh, with the ions' part from the harmonic modes at Γ. One soft mode can dominate that part in a cell.", "known_error": "These weren't themselves checked against measurements. In 356 oxide cells both constants were a median 2% above those of a method in VASP, whose static constant erred by about 25% against measured oxides. That one was 1.6 to 1.8 times too high for five of nine films with much La or Zr, and only 0.4 to 0.6 of the four highest measured constants, those of Nb₂O₅, SrTa₂O₆, LaLuO₃ and a bismuth borate.", "electronic_dielectric_constant": 2.87, "static_dielectric_constant": 7.57, "mean_born_charges_e": {"B": 2.34, "Ge": 3.41, "O": -1.82, "Si": 3.41, "Zr": 4.55}}, "run_times": ["r²SCAN+rVV10 relaxation, perturbation theory with a field and Allen–Feldman sums in our DFT code (97 atoms): 442 s on 16 vCPUs (AMD EPYC)."]}